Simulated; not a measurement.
{"formula": "V", "space_group": "Pmma", "property": "orbital make-up of the electronic states", "method": {"name": "r²SCAN, with Löwdin's projections of the states", "program": "our DFT code", "known_error": "In our tests on 61 crystals, our DFT code and VASP agreed within 0.05 eV on a centre and 1 point on a share nine times in ten, but another choice of orbitals often changes a share by 10 to 60% of itself, and typically moves a centre by 0.1 eV, or by 0.3 for an early metal's d and 0.7 for a metal's p."}, "notes": ["Our DFT code projects the states on free atoms' orbitals, made orthogonal by Löwdin's method, and our own script averages over energy, so counts and shares are approximate.", "A shell's centre is the mean energy of the middle 80% of its filled states, over all its element's atoms, and its marks are the means around their 10% and 90% points. Its count includes its share of the bonds, so a formally empty shell has one too.", "Energies are from the Fermi level, and states are counted down to −17 eV. A shell may have gaps between its marks, so its centre is a mean and needn't be a level. Weight in a distant band can pull a mark far out, and the centre too.", "Densities of states are of both spins, and are converged to about 5%, except beside narrow peaks and in dips. Those at the Fermi level are averaged over about 0.1 eV, so beside a steep edge they take in its tail.", "The rest of the states lies in shells that aren't named, such as most elements' outer s, or in no orbital, as between the atoms. Most metals' empty p shells aren't projected on, so their neighbours' counts and shares take in part of that weight."], "values": {"filled_shells": {"V 3d": {"electrons_per_atom": 4.0, "centre_eV": -1.47, "lower_mark_eV": -3.0, "upper_mark_eV": -0.3}}, "states_at_the_fermi_level_per_eV_per_atom": 1.21, "mean_states_per_eV_per_atom_in_ranges_from_the_fermi_level": {"−1.5 to 0 eV": 1.59, "−0.3 to 0 eV": 1.45, "0 to 0.3 eV": 1.07, "0 to 1.5 eV": 0.82}, "shares_at_the_fermi_level_percent": {"V 3d": 88, "the rest": 12}, "states_at_the_fermi_level_per_eV_per_atom_of_its_element": {"V 3d": 1.07}}, "structure": {"cell": {"a": 4.898, "b": 4.458, "c": 2.451}, "sites": [["V", "2a", 0, 0, 0], ["V", "2f", 0.25, 0.5, 0.4379]], "relaxed_in": "r²SCAN", "starting_structure": "a calculated one from the Alexandria database"}, "ground_state": {"method": "r²SCAN", "program": "our DFT code", "energy_above_hull_meV_per_atom": 74, "magnetic_order": "none"}, "notes_on_the_results": {"notes": ["Within 1.5 eV of the Fermi level the density of states, per eV and atom and averaged over about 0.1 eV, is highest (1.89) at −0.70 eV. Within 1.5 eV of the Fermi level it is lowest (0.45) at +0.90 eV.", "The remaining notes are on the crystal's structure and ground state.", "The crystal's relaxation began in space group Pbcm with 8 atoms in the primitive cell, and ended within 0.03 Å of the higher symmetry of space group Pmma.", "The crystal lies 74 meV per atom above another structure of this formula, a measured one (COD 4302557) in space group Im-3m."]}, "run_times": {"this_property": ["Our DFT code, r²SCAN single point with density of states (8 atoms, 392 k-points, 3,024-point k-mesh for the density of states): 18 s on 16 vCPUs (AMD EPYC)."]}}